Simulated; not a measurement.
{"property": "core-level binding energies and their shifts (XPS)", "surface": "bare Ta(110)", "species": "SiH3(NSi2H6) (trisilylamine), after a reaction on the surface. It is split into H3NSi3 (bonded to the surface's Ta) and 6 × H (bonded to the surface's Ta). Within the adsorbate 6 Si–H bonds opened.", "structure_from": "r²SCAN+rVV10 in our DFT code relaxed it, after a search with a learned potential. That search was for the whole adsorbate and met this product on the way, so other products may lie lower, and the barrier to it wasn't calculated. In that functional it lies at -10.17 eV from the clean slab and the free adsorbate.", "series": ["Core levels of the products of the adsorption of the monoaminosilanes on bare Ta(110), changing the amino group", "Core levels of the products of the adsorption of SiH3(NSi2H6) on the close-packed faces of bare metals, changing the metal"], "slab": "The slab was cut from the bulk crystal, with 4 atomic layers. The lowest 2 are held at the bulk's places. Here its cell has 64 Ta, 3 Si, 9 H and N in all, on 1.23 nm², which makes 0.81 of the added species per nm².", "definition": "A binding energy is the energy that takes one electron out of that atom's core shell, with the other electrons relaxed and the nuclei held, as in the main line of an X-ray photoelectron spectrum (XPS). It counts from the Fermi level. For a shift from a gas, the clean face's work function is added. A shift is this line less the other, so that a positive one is a higher binding energy. Its initial-state part is the change in the depth of the shell's Kohn–Sham level without a hole, and its final-state part is the rest, which is negative where the hole is better screened. Satellites, multiplets and vibrations are left out.", "method": "Plane-wave PAW DFT in VASP 6.6.1, in r²SCAN, RPBE and PBEsol, all on that one structure, with a cutoff of 450 eV, real-space projectors, Gaussian smearing of 0.15 eV, a shifted 3×3 mesh, and the Coulomb kernel cut off across the vacuum. The PAW files are Ta_pv, Si_GW, H and N_GW. Each energy is the difference of two self-consistent total energies, with and without the hole (ΔSCF). The hole is spherical and has no spin, and the rest of the core is frozen. The runs have no spin. The electron goes to the Fermi level. Our own classical correction, for a charge and its mirror image with the calculated dipole, takes out the repulsion of the hole's periodic images. Charges are Bader's, from critic2, and count the hole's own. They're only a rough guide to a shift, since a hole makes its atom's basin swell, and the border between two atoms of one element moves easily. So a species' gain of Bader electrons overstates what the hole draws from the slab, most of all where its atom is bonded to the surface. A bond here is a distance within about 0.4 Å of the sum of two covalent radii. For H that is 0.3 Å, so a line's fragment may be named without an H that bridges to the surface.", "scale": "The calculation gives only differences, so each functional is made to match one measured line of each element, which no shift depends on: Si 2p3/2 at 107.1 eV in SiH4 gas (our estimate from the 107.3 eV that Ozaki et al., 2016 give for Si 2p, which we take for the doublet's centre); N 1s at 405.52 eV in NH3 gas (as given by Jana and Herbert, 2023); Ta 4f7/2 at 21.6 eV from the Fermi level in tantalum (as given by the X-Ray Data Booklet).", "known_errors": "Our lab check was on faces of metals, clean and with atoms or small molecules. r²SCAN missed 19 measured shifts of the substrate's own top atoms by 0.07 eV on average, or 20% of their mean size (RPBE by 0.06 eV and PBEsol by 0.06 eV), and by 0.1 at most, and had the right sign in 15 of the 15 of 0.2 eV or more. It missed 34 binding energies by 0.20 eV on average, or 0.05% (RPBE by 0.26 eV and PBEsol by 0.27 eV), and by 0.7 at most. In a change of those from one species or surface to another it missed by 0.29 eV, or 23% of the changes' mean size. That met our own marks. It had no case like this one, with such a species on this sort of substrate, so these values' errors may be larger. On the molecules by which we chose the PAW files, r²SCAN's shifts differed on average from those of all-electron PySCF, whose whole core relaxes, by 0.18 eV for Si (7%; 6 molecules; 0.11 eV in the final-state part alone), 0.04 eV for N (1%; 8 molecules; 0.02 eV in the final-state part alone) and 0.19 eV for Ta (6%; 3 molecules; 0.07 eV in the final-state part alone). In tests on Al, Cu or Ru, a line moved by 0.02 eV on average and 0.07 at most with the holes twice as far apart, at the same coverage (6 holes, in PBEsol); by 0.01 eV on average and 0.02 at most with a finer k-mesh (6 holes, in PBEsol); by 0.04 eV on average and 0.14 at most with a cutoff of 600 eV and exact projectors (6 holes, in r²SCAN). At the top of a tall species the holes' distance moved one by 0.11 eV. No thicker slab of a metal was tested. No shift of a surface species from a free molecule was checked against measurements, and such a one also has the error of the face's vacuum level. The lines are for this coverage, and include the field of the species in the other cells. In three PBEsol tests outside metals, a quarter of the coverage moved a line by 0.14 to 0.37 eV, or 14 to 27% of the species' change to the vacuum level. A line also depends on its structure: bonds 0.02 Å shorter moved one molecule's Hf 4f by 0.22 eV.", "not_calculated": "The lines of 3 further sorts of atom in or beside the species.", "substrate": {"about": "Its own lines are of a hole in a supercell of 64 atoms of the bulk crystal, at the slab's calculated lattice. The scales' crystals have lattices of their own, so even a pure metal's line can differ a little from the one that sets its scale.", "binding_energy_eV": {"Ta 4f7/2": {"r²SCAN": 21.57, "RPBE": 21.57, "PBEsol": 21.57}}, "clean_face's_work_function_eV": {"r²SCAN": 4.89, "RPBE": 4.66, "PBEsol": 4.88}, "work_function_with_the_species_in_r²SCAN_eV": 4.46}, "lines": [{"line": "Si 2p3/2", "atom": "Si1", "which_is": "Si in H3NSi3, bonded to H and N, and to 2 Ta of the surface", "atoms_like_it_with_itself": 1, "bond_lengths_ang": {"H": [1.49], "N": [1.79], "surface Ta": [2.52, 2.93]}, "height_over_the_clean_face's_outermost_heavy_atom_ang": 2.0, "binding_energy_eV": {"r²SCAN": 99.44, "RPBE": 99.5, "PBEsol": 99.6}, "shifts": [{"from": "free SiH3(NSi2H6)'s Si bonded to 3 H and N", "eV": {"r²SCAN": -2.83, "RPBE": -2.92, "PBEsol": -2.63}, "initial-state_part_in_r²SCAN_eV": 0.66, "final-state_part_in_r²SCAN_eV": -3.49}], "in_r²SCAN": {"bader_charge_without_and_with_the_hole_e": [0.9, 0.36], "species'_gain_of_bader_electrons_with_the_hole": 1.11, "correction_for_the_hole's_images_already_included_eV": 0.0}}, {"line": "N 1s", "atom": "N2", "which_is": "N in H3NSi3, bonded to 3 Si, and to 2 Ta of the surface", "atoms_like_it_with_itself": 1, "bond_lengths_ang": {"Si": [1.79, 1.89, 1.91], "surface Ta": [2.23, 2.28]}, "height_over_the_clean_face's_outermost_heavy_atom_ang": 1.8, "binding_energy_eV": {"r²SCAN": 397.84, "RPBE": 397.87, "PBEsol": 398.06}, "shifts": [{"from": "free SiH3(NSi2H6)'s N bonded to 3 Si", "eV": {"r²SCAN": -1.14, "RPBE": -1.27, "PBEsol": -1.06}, "initial-state_part_in_r²SCAN_eV": 2.15, "final-state_part_in_r²SCAN_eV": -3.29}], "in_r²SCAN": {"bader_charge_without_and_with_the_hole_e": [-2.21, -1.74], "species'_gain_of_bader_electrons_with_the_hole": 0.9, "correction_for_the_hole's_images_already_included_eV": 0.0}}, {"line": "Si 2p3/2", "atom": "Si3", "which_is": "Si in H3NSi3, bonded to H, N and Si, and to 3 Ta of the surface", "atoms_like_it_with_itself": 2, "bond_lengths_ang": {"H": [1.49], "N": [1.89], "Si": [2.5], "surface Ta": [2.61, 2.65, 2.72]}, "height_over_the_clean_face's_outermost_heavy_atom_ang": 2.1, "binding_energy_eV": {"r²SCAN": 99.7, "RPBE": 99.75, "PBEsol": 99.83}, "shifts": [{"from": "free SiH3(NSi2H6)'s Si bonded to 3 H and N", "eV": {"r²SCAN": -2.56, "RPBE": -2.67, "PBEsol": -2.39}, "initial-state_part_in_r²SCAN_eV": 0.84, "final-state_part_in_r²SCAN_eV": -3.4}], "in_r²SCAN": {"bader_charge_without_and_with_the_hole_e": [0.76, 0.14], "species'_gain_of_bader_electrons_with_the_hole": 1.06, "range_of_the_like_atoms'_initial-state_shifts_from_this_one_eV": [0.0, 0.23], "correction_for_the_hole's_images_already_included_eV": 0.0}}, {"line": "Ta 4f7/2", "atom": "Ta4", "which_is": "surface Ta bonded to H and 10 Ta, and to 2 Si of the species", "atoms_like_it_with_itself": 1, "bond_lengths_ang": {"H": [2.03], "Ta": "2.72 to 3.56", "species Si": [2.61, 2.64]}, "height_over_the_clean_face's_outermost_heavy_atom_ang": 0.1, "binding_energy_eV": {"r²SCAN": 21.98, "RPBE": 21.95, "PBEsol": 21.94}, "shifts": [{"from": "the substrate's own line", "eV": {"r²SCAN": 0.42, "RPBE": 0.38, "PBEsol": 0.37}, "initial-state_part_in_r²SCAN_eV": 0.41, "final-state_part_in_r²SCAN_eV": 0.01}], "in_r²SCAN": {"bader_charge_without_and_with_the_hole_e": [0.32, -0.43], "correction_for_the_hole's_images_already_included_eV": 0.0}}, {"line": "Ta 4f7/2", "atom": "Ta5", "which_is": "surface Ta bonded to 2 H and 10 Ta", "atoms_like_it_with_itself": 3, "bond_lengths_ang": {"H": [2.01, 2.03], "Ta": "2.81 to 3.31"}, "height_over_the_clean_face's_outermost_heavy_atom_ang": 0.0, "binding_energy_eV": {"r²SCAN": 22.01, "RPBE": 21.98, "PBEsol": 21.97}, "shifts": [{"from": "the substrate's own line", "eV": {"r²SCAN": 0.44, "RPBE": 0.42, "PBEsol": 0.41}, "initial-state_part_in_r²SCAN_eV": 0.49, "final-state_part_in_r²SCAN_eV": -0.05}], "in_r²SCAN": {"bader_charge_without_and_with_the_hole_e": [0.27, -0.45], "range_of_the_like_atoms'_initial-state_shifts_from_this_one_eV": [-0.06, 0.03], "correction_for_the_hole's_images_already_included_eV": 0.0}}, {"line": "Ta 4f7/2", "atom": "Ta6", "which_is": "surface Ta bonded to 2 H and 10 Ta, and to Si of the species", "atoms_like_it_with_itself": 2, "bond_lengths_ang": {"H": [1.99, 2.0], "Ta": "2.78 to 3.46", "species Si": [2.52]}, "height_over_the_clean_face's_outermost_heavy_atom_ang": 0.1, "binding_energy_eV": {"r²SCAN": 21.95, "RPBE": 21.92, "PBEsol": 21.9}, "shifts": [{"from": "the substrate's own line", "eV": {"r²SCAN": 0.38, "RPBE": 0.35, "PBEsol": 0.33}, "initial-state_part_in_r²SCAN_eV": 0.32, "final-state_part_in_r²SCAN_eV": 0.06}], "in_r²SCAN": {"bader_charge_without_and_with_the_hole_e": [0.46, -0.32], "range_of_the_like_atoms'_initial-state_shifts_from_this_one_eV": [0.0, 0.16], "correction_for_the_hole's_images_already_included_eV": 0.0}}, {"line": "Ta 4f7/2", "atom": "Ta7", "which_is": "surface Ta bonded to H and 10 Ta, and to N and Si of the species", "atoms_like_it_with_itself": 1, "bond_lengths_ang": {"H": [2.06], "Ta": "2.88 to 3.56", "species N": [2.28], "species Si": [2.72]}, "height_over_the_clean_face's_outermost_heavy_atom_ang": 0.2, "binding_energy_eV": {"r²SCAN": 22.52, "RPBE": 22.45, "PBEsol": 22.43}, "shifts": [{"from": "the substrate's own line", "eV": {"r²SCAN": 0.95, "RPBE": 0.88, "PBEsol": 0.86}, "initial-state_part_in_r²SCAN_eV": 0.97, "final-state_part_in_r²SCAN_eV": -0.02}], "in_r²SCAN": {"bader_charge_without_and_with_the_hole_e": [0.57, -0.15], "correction_for_the_hole's_images_already_included_eV": 0.0}}], "agreement_of_the_functionals": {"shifts_whose_sign_they_agree_on": 7, "shifts_whose_sign_they_disagree_on": 0, "their_mean_span": "0.14 eV, or 11% of the shifts' mean size"}, "clean_face's_top_atoms'_binding_energies_in_r²SCAN_eV": ["Ta bonded to 10 Ta, 0.0 Å deep: 21.91", "Ta bonded to 14 Ta, 2.2 Å deep: 21.58"], "structure": {"about": "In Å, with z along the outward normal. The atoms with lines are numbered, and the rest of the species and the slab's nearest atoms follow.", "cell_ang": [[11.41, 0.0, 0.0], [-3.803, 10.757, 0.0], [0.0, 0.0, 21.0]], "atoms": ["Si1 0.00 0.00 0.00", "N2 -1.74 -0.39 -0.19", "Si3 -3.55 0.07 0.10", "Ta4 -4.17 -1.52 -1.88", "Ta5 -0.19 4.00 -1.92", "Ta6 0.96 1.36 -1.89", "Ta7 -1.94 1.26 -1.75", "Si -2.44 -2.16 0.01", "H -2.24 -2.48 1.45", "H -3.65 0.36 1.56", "H 0.33 -0.19 1.44", "H 2.36 0.33 -0.93", "H 1.23 3.05 -0.86", "H -4.56 -3.26 -0.92", "H -1.63 3.07 -0.84", "Ta -1.00 -1.49 -1.98", "Ta -4.82 1.31 -1.87", "Ta -6.88 -1.43 -1.95", "Ta 1.77 2.63 -4.22", "Ta -3.04 -4.11 -1.87", "Ta -4.96 -2.77 -4.24", "Ta -1.10 2.61 -4.18", "Ta -1.16 6.63 -1.92", "Ta 0.77 5.29 -4.23", "Ta 3.77 1.30 -1.97", "Ta -3.03 3.94 -1.91", "Ta 2.68 3.97 -1.93", "Ta 1.76 -1.41 -1.88", "Ta -2.99 -0.08 -4.14", "Ta -0.13 -0.07 -4.21", "Ta -5.96 -4.11 -1.99", "H -1.66 -5.11 -0.87", "Ta -5.86 -0.08 -4.18", "Ta -2.08 5.30 -4.20", "Ta 2.72 -0.07 -4.21"]}, "run_times": ["the ground state of a slab in VASP, in PBEsol and then RPBE and then r²SCAN (77 atoms): 2,135 s on 16 vCPUs (AMD EPYC).", "a core hole of a slab in VASP, in PBEsol and then RPBE and then r²SCAN, 7 runs (77 atoms): 1,435 to 3,176 s each on 16 vCPUs (AMD EPYC, Intel Xeon)."]}